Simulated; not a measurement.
{"formula": "GdDyH2Br4", "space_group": "P-6m2", "property": "effective masses", "method": {"name": "r²SCAN+rVV10 without spin–orbit coupling or phonons, as the bare bands' conductivity masses, averaged over each edge's carriers at 300 K", "program": "Our DFT code and BoltzTraP2 26.3.1"}, "notes": ["A carrier's mass is the harmonic mean over directions.", "The distance to the next band is the least at one k-point, among the states within 0.1 eV of the edge.", "The masses are averaged over magnetic domains.", "Spin–orbit coupling on its heavy atoms can change the masses markedly.", "Real 4f levels, which are left out, can lie within the gap, and then take the place of a band edge.", "The moments are held in their order, which a real crystal may have lost at 300 K. Another order, even of nearly the same energy, can halve or double a heavy mass.", "Values are capped at 50 mₑ. A heavier mass is only rough, and the interpolation's noise can make it far too light.", "The magnetic cell is 4 times as large as the crystal's primitive cell. That folds the bands, so the next band can be the same one, brought from another wavevector.", "The remaining notes are on the crystal's structure and ground state.", "Dy is calculated as trivalent, with its 4f electrons held in the core, so their moment and levels are left out. Its PAW file is pslibrary's, regenerated with an added f projector that was set by agreement with VASP.", "The gap in r²SCAN+rVV10 is usually too narrow, but the 4f levels that are left out, above all Pr's and Tb's, can really lie inside a wide gap, and make the real one narrower still.", "r²SCAN+rVV10 can choose the wrong magnetic order, or give one to a crystal that really has none."], "caution": "Some of these results are doubtful; see the notes after them.", "structure": {"cell": {"a": 3.832, "c": 13.975}, "sites": [["Gd", "1a", 0, 0, 0], ["Dy", "1b", 0, 0, 0.5], ["H", "1c", "1/3", "2/3", 0], ["H", "1f", "2/3", "1/3", 0.5], ["Br", "2h", "1/3", "2/3", 0.3644], ["Br", "2i", "2/3", "1/3", 0.138]], "relaxed_in": "r²SCAN+rVV10", "starting_structure": "a calculated one from the Open Quantum Materials Database"}, "values": {"electron_mass_mₑ": "over 50", "electron_masses_by_direction_mₑ": {"in the ab plane": "over 50", "along c": "over 50"}, "electron_density_of_states_mass_mₑ": 26, "effective_density_of_conduction_states_at_300_K_per_cm3": 3.4e+21, "distance_to_the_next_conduction_band_of_its_spin_eV": 0.0, "hole_mass_mₑ": 1.4, "hole_masses_by_direction_mₑ": {"in the ab plane": 1.7, "along c": 1.1}, "hole_density_of_states_mass_mₑ": 1.7, "effective_density_of_valence_states_at_300_K_per_cm3": 5.8e+19, "distance_to_the_next_valence_band_of_its_spin_eV": 0.27}, "ground_state": {"method": "r²SCAN+rVV10", "program": "our DFT code", "energy_above_hull_meV_per_atom": 1, "magnetic_order_without_the_4f_moments_of_Dy": "antiferromagnetic"}, "notes_on_the_results": {"notes": ["Electrons: 140 mₑ in the ab plane and over 17000 along c, with a harmonic mean of 220. Their density-of-states mass, with all bands and valleys, is 26.1 mₑ. At the edge's own wavevector, the next band of its spin lies 0.01 eV higher. Among the states within 0.1 eV of the edge, that vertical distance falls to zero.", "The conduction bottom is probably gadolinium's empty 4f level, as it chiefly was in 161 of the 162 similar crystals with such heavy electrons whose edges we analysed. The electrons' masses then depend strongly on where that level falls, and in one repeat a second code's was nearly three times as heavy."], "on_the_method": {"known_error": "We have no test on magnets or on bands as narrow as its electrons', whose masses depend strongly on the functional, and whose real carriers often hop as small polarons."}}, "run_times": {"this_property": ["Our DFT code, r²SCAN+rVV10 single point with band energies, 8 runs (32 atoms, 144 k-points, spin-polarised): from 1.9 min (bands at 1 k-point) to 6.4 min (bands at 160 k-points) on 16 vCPUs (Intel Xeon), summing to 36 min.", "BoltzTraP2, band interpolation and Boltzmann transport (32 atoms, 34 bands, 298 irreducible k-points): 7 s on 4 vCPUs (AMD EPYC).", "Together these used 9.7 vCPU-hours."]}}